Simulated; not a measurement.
{"formula": "Ti2Ge3Si", "space_group": "C222_1", "property": "Bader charges", "method": {"name": "r²SCAN, with Bader's analysis of the density", "program": "our DFT code", "known_error": "In our tests on over 100 crystals, our DFT code's and VASP's mean charges of an element differed by 0.01 e in the median, and by about 0.3 e at most, in perchlorates, where our DFT code's match a calculation with all the electrons."}, "notes": ["A Bader charge is not an oxidation state: in a salt it's usually smaller, and in an alloy it also counts how the atoms share the space.", "Our own script averages the atoms' charges, and gives any maximum of the density on a bond between two like atoms of a non-metal or metalloid to those atoms.", "Electrons between the atoms, as in an electride, count as an atom's unless the density has a maximum there."], "structure": {"cell": {"a": 4.967, "b": 8.526, "c": 8.701}, "sites": [["Ti", "4a", 0.2468, 0, 0], ["Ti", "4b", 0, 0.2484, 0.25], ["Ge", "4b", 0, 0.5824, 0.25], ["Ge", "8c", 0.2443, 0.1661, 0.5032], ["Si", "4b", 0, 0.9156, 0.25]], "relaxed_in": "r²SCAN", "starting_structure": "an ordered model of a disordered alloy, made by putting other elements into a structure from the Materials Project or the Crystallography Open Database and relaxing it with the learned potential PET-OMat"}, "values": {"mean_charges_e": {"Ti": 1.27, "Ge": -0.64, "Si": -0.62}, "mean_basin_volumes_Å3": {"Ti": 10.4, "Ge": 17.9, "Si": 17.5}}, "ground_state": {"method": "r²SCAN", "program": "our DFT code", "energy_above_hull_meV_per_atom": 77, "magnetic_order": "none"}, "run_times": {"this_property": ["Our DFT code, r²SCAN single point with Bader charges (12 atoms, 500 k-points): 13 s on 16 vCPUs (AMD EPYC)."]}}